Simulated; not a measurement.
{"formula": "Sr2Ni", "space_group": "C2/m", "property": "one free layer's structure and bands, and the energy to peel it off the crystal", "method": {"name": "r²SCAN+rVV10", "program": "dft", "known_error": "Layers with moments or a Hubbard U are all but untested against measurement, and in our tests of r²SCAN+rVV10 on others its exfoliation energies lay within the wide scatter of measurements for three crystals and 35% under the one measurement for a fourth, and of gapless layers only graphene has been compared, whose work function it put 0.3 eV too low."}, "notes": ["The layer's values leave out spin–orbit coupling.", "r²SCAN can give a metal moments that the real one lacks, so the layer's may be false, and so may the bands that it has with them.", "The layer was relaxed with about 14 Å of vacuum between its images, keeping its symmetry, and wasn't tested for distortions or unstable vibrations. Its cell is converged to about 0.3% by its stress, with any steps made between relaxations in fixed cells.", "The space group and the ground state are the bulk crystal's, as are the sizes of the errors in the later notes, though their warnings about the method hold for the layer too."], "caution": "Some of these results are doubtful; see the notes after them.", "values": {"exfoliation_energy_meV_per_Å2": 42.6, "exfoliation_energy_meV_per_atom": 209, "exfoliation_energy_from_a_better_stacking_meV_per_Å2": 45.4, "layer_band_gap_eV": 0.0, "layer_states_at_fermi_level_per_eV_per_atom": 0.52, "layer_work_function_eV": 2.74, "layer_magnetic_order": "ferromagnetic", "layer_net_moment_μB_per_formula_unit": 0.22, "layer_thickness_between_outermost_nuclei_Å": 3.57, "layer_strain_when_freed_percent": {"least": 0.4, "greatest": 1.0}, "layer_spacing_in_the_crystal_Å": 7.15, "shortest_contact_between_layers_Å": 4.26}, "structure": {"free_layer": {"layer_group_in_its_standard_setting": "c2/m11", "cell": {"a": 4.129, "b": 7.515, "gamma": 105.95}, "columns": ["element", "x", "y", "height_Å", "moment_within_its_sphere_μB"], "atoms": [["Sr", 0.0441, 0.0882, -1.786, 0.0], ["Sr", 0.7873, 0.5746, -1.502, -0.01], ["Sr", 0.2127, 0.4254, 1.502, -0.01], ["Sr", 0.9559, 0.9118, 1.786, 0.0], ["Ni", 0.4225, 0.8451, -0.284, 0.13], ["Ni", 0.5775, 0.1549, 0.284, 0.13]], "relaxed_in": "r²SCAN+rVV10"}, "bulk_crystal": {"cell": {"a": 14.314, "b": 4.115, "c": 7.987, "beta": 116.43}, "sites": [["Sr", "4i", 0.0203, 0, 0.2517], ["Sr", "4i", 0.2684, 0, 0.2204], ["Ni", "4i", 0.4122, 0, 0.9667]], "relaxed_in": "r²SCAN+rVV10", "starting_structure": "a calculated one from the Alexandria database"}}, "ground_state": {"method": "r²SCAN+rVV10", "program": "dft", "energy_above_hull_meV_per_atom": 110, "magnetic_order": "none"}, "notes_on_the_results": {"notes": ["Those differ slightly, which adds to the error of any difference between the runs, and can by itself fail a check.", "By an estimate from runs of rigid layers, the crystal would gain 2.8 meV/Å² by sliding its layers to another stacking.", "Unlike the crystal, the free layer has moments, from a start with parallel spins, which alone was tried.", "The shortest contact between the crystal's layers is Sr–Sr, which may be partly a chemical bond, unlike those in the van der Waals crystals of our tests.", "The remaining notes are on the crystal's structure and ground state.", "Another structure of this formula, one from Alexandria in space group C2/m too but with its atoms arranged differently, lies 75 meV per atom below the crystal."]}, "run_times": {"this_property": ["r²SCAN+rVV10 single point, 8 runs (6 atoms, 1,120 k-points): 28 to 47 s each on 16 vCPUs (Intel Xeon), summing to 4.9 min.", "r²SCAN+rVV10 single point (6 atoms, 112 k-points, cell with vacuum): 70 s on 4 vCPUs (Intel Xeon).", "r²SCAN+rVV10 single point, 3 runs (6 atoms, 112 k-points, spin-polarised, cell with vacuum): 73 s to 3.8 min each on 16 vCPUs (Intel Xeon), summing to 7.0 min.", "r²SCAN+rVV10 relaxation in a fixed cell, 5 runs (6 atoms, 112 k-points, spin-polarised, cell with vacuum): from 2.2 min (3 steps) to 8.4 min (6 steps) on 16 vCPUs (Intel Xeon), summing to 28 min.", "r²SCAN+rVV10 single point with band energies (6 atoms, 112 k-points, bands at 125 k-points, spin-polarised, cell with vacuum): 2.0 min on 16 vCPUs (Intel Xeon).", "Together these used 11 vCPU-hours."]}}